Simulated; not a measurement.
{"formula": "Ba2GaSbO", "space_group": "P2_1/m", "property": "band gap", "method": {"name": "HSE06, without phonons or spin–orbit coupling, but for the values that name the coupling", "program": "dft"}, "notes": ["HSE06's band edges were sought on its k-mesh, at points where the ground state's bands lie at or near their edges, and where its own levels pointed to a narrower gap. So a place that symmetry doesn't fix is usually taken from those bands, and is only rough.", "The change that spin–orbit coupling makes to the gap is from HSE06 made self-consistent with it.", "Coordinates of k are in the reciprocal axes of the conventional cell."], "structure": {"cell": {"a": 6.807, "b": 4.539, "c": 9.98, "beta": 104.46}, "sites": [["Ba", "2e", 0.1864, 0.25, 0.4088], ["Ba", "2e", 0.7045, 0.25, 0.9135], ["Ga", "2e", 0.649, 0.25, 0.3235], ["Sb", "2e", 0.1736, 0.25, 0.7881], ["O", "2e", 0.3729, 0.25, 0.2205]], "relaxed_in": "r²SCAN+rVV10", "starting_structure": "a calculated one from the Alexandria database"}, "values": {"band_gap_eV": 0.5, "gap_type": "indirect", "valence_top_at": "near k = (0.5, 0.12, −0.01)", "conduction_bottom_at": "zone-boundary point k = (0.5, 0, −0.5)", "least_direct_gap_eV": 0.69, "least_direct_gap_at": "zone-boundary point k = (0.5, 0, −0.5)", "band_gap_with_spin_orbit_eV": 0.5, "least_direct_gap_with_spin_orbit_eV": 0.67}, "ground_state": {"method": "r²SCAN+rVV10", "program": "dft", "energy_above_hull_meV_per_atom": 60, "band_gap_eV": 0.33, "band_gap_with_spin_orbit_eV": 0.33, "magnetic_order": "none"}, "notes_on_the_results": {"on_the_method": {"known_error": "In our tests on 27 semiconductors to which it gave under 1 eV, HSE06 missed the measured gap by 0.2 eV on average."}}, "run_times": {"this_property": ["HSE06 single point with band energies, 2 runs (10 atoms): 12 s (12 k-points, bands at 2 k-points) and 29 s (50 k-points, bands at 6 k-points) on 16 vCPUs (AMD EPYC).", "HSE06+SOC single point with band energies (10 atoms, 12 k-points, bands at 2 k-points): 89 s on 16 vCPUs (AMD EPYC).", "Together these used 35 vCPU-minutes."]}}